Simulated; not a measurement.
{"material": "amorphous SiO₂/largely crystalline HfO₂ with an oxide layer of 50% Be and 50% Mg", "family": "dipole layers between amorphous silica and largely crystalline hafnia", "design": {"dopant": "Mg", "codopant": "Be", "share": 50}, "added_cations_1e14_per_cm2": {"Be": 3.63, "Mg": 3.63}, "method": "Learned potentials made this structure. NEP89 quenched the two films, and PET-MAD relaxed them, and then, with every mass set to 25 u, melted the middle of the stack at 5000 K, held it at 3200 K for 4.5 ps, cooled it to 1400 K in 9 ps and then to 100 K, and relaxed it. r²SCAN at 500 eV (PAW, Γ point, dipole correction) then relaxed it for up to 12 steps, towards 0.12 eV/Å. Atoms tagged 0 stayed where the potentials put them, and those tagged 2 moved as one body. The undoped stacks' and crystalline oxides' values were calculated beforehand in the DFT code, with the same PAW files. A threshold shift is the vacuum step of a blank, which is the same stack with a layer of HfO₂, less this stack's.", "check_against_measurements": "This method missed its check: for six elements, differences between mean shifts were 0.32 V off, where 0.25 was allowed and predicting no change gives 0.44. That supports a large change's direction, and not its size. The other quantities are unchecked. No measured shift was compared for Be.", "limits": "There is no silicon channel, gate metal or fixed charge, and the layer was put at the interface by hand. The potentials have no explicit long-range electrostatics. PET-MAD's energies favour large dipoles more than r²SCAN's do, so it probably exaggerates differences between layers. The slab's free faces can set its gap. The melt's height is fixed by an assumed volume for each oxide, which the added thickness mostly repeats.", "note": "This is one small glass. Its step scatters from glass to glass by 0.6 to 1.2 V, depending on the layer, so only the mean of many is a prediction. A state's shares are as the DFT code divides it among the atoms, and another division would give other shares.", "zero_of_the_shifts": "The blank only adds HfO₂ to HfO₂, which should shift nothing, yet its vacuum step lies 0.26 ± 0.05 V from that of the stack with no layer, for an unknown cause. So the zero of these shifts is unsure by about that much, and those from the blank were mostly more negative than the measured ones. This layer's mean shift is negative from the blank and positive from the stack with no layer, so the calculation doesn't show which way it moves a threshold.", "threshold_shift_of_all_cells_V": {"mean": -0.134, "standard_error": 0.073, "cells": 125, "mean_from_the_stack_with_no_layer": 0.137}, "r2SCAN": {"vacuum_step_hafnia_less_silica_eV": -1.458, "slab_gap_eV": 4.013, "highest_filled_state_shares": {"O": 0.95, "Si": 0.0, "Hf": 0.03, "Mg": 0.0, "Be": 0.01}, "lowest_empty_state_shares": {"O": 0.46, "Si": 0.0, "Hf": 0.54, "Mg": 0.0, "Be": 0.0}, "threshold_shift_V": 0.46, "largest_force_left_eV_per_angstrom": 0.095, "dopants": {"Be": {"effective_coordination_number": 3.18, "oxygen_bond_angstrom": 1.571, "share_of_its_oxygens_on_Si": 0.38, "share_of_its_oxygens_on_Hf": 0.77}, "Mg": {"effective_coordination_number": 4.48, "oxygen_bond_angstrom": 2.016, "share_of_its_oxygens_on_Si": 0.59, "share_of_its_oxygens_on_Hf": 0.59}}, "Si_O_Si_bridges": 40, "oxygens_on_one_Si": 16, "O_O_bonds": 0}, "structure_from_the_learned_potentials": {"cell_angstrom": [10.5, 10.5, 28.0], "elements": "O O Si Si Si Si O Si O O O Si O O O O O O O O Si Si Si Si O O O O O O O Si O O O O O O Si O Si O O O Si Si Si Si O O Si Si Si O O O Si O O O O O O Si Si Si O O O O O O Hf O O O Hf O Hf O O Hf Hf O Hf O O O O Hf O Hf Hf O O O O O O O O O O O O O O O O Hf O O Hf Hf O Hf O O O O Hf Hf Hf O Hf Hf Hf Hf O O O O O O Hf O O O O Hf Hf O O Hf O Mg O Be O O Be Mg O Be O Be O Mg O Mg", "tags": "0100001111100111010100100100001000100110110110111110111110110001001100001121112222212221222111221122212121111112122221121212122112112221121121211111111111111111", "positions_angstrom": [[1.488, 1.186, 7.17], [3.931, 1.534, 10.134], [5.208, 3.607, 6.514], [2.001, 6.512, 8.734], [0.108, 1.765, 7.864], [2.524, 10.424, 6.944], [0.491, 3.605, 11.301], [9.687, 10.216, 12.263], [3.726, 3.383, 11.982], [3.978, 0.926, 12.891], [6.562, 1.988, 11.931], [10.142, 4.735, 8.164], [2.964, 9.984, 8.462], [0.653, 9.721, 12.704], [6.718, 9.58, 11.144], [9.35, 9.5, 10.834], [0.076, 7.246, 5.37], [0.886, 7.615, 14.208], [6.92, 10.474, 6.382], [6.734, 7.701, 13.167], [5.449, 0.636, 6.716], [6.545, 5.991, 6.655], [4.492, 4.794, 11.857], [3.738, 6.014, 6.378], [5.057, 3.62, 8.13], [6.741, 3.833, 10.02], [7.717, 6.801, 5.899], [5.443, 2.107, 6.037], [2.614, 6.814, 5.546], [1.752, 9.341, 6.012], [2.48, 7.253, 10.1], [5.653, 4.68, 9.193], [9.348, 0.839, 7.355], [1.266, 7.563, 7.738], [7.56, 3.157, 16.892], [9.539, 5.99, 7.343], [3.376, 6.123, 7.964], [4.984, 7.405, 11.263], [9.714, 4.613, 11.23], [9.103, 8.836, 6.485], [7.771, 2.94, 15.27], [0.293, 1.696, 9.472], [10.342, 3.314, 7.384], [9.829, 1.301, 11.924], [6.97, 3.442, 11.566], [9.23, 7.217, 6.299], [3.501, 1.838, 11.656], [6.433, 7.997, 11.615], [4.53, 5.126, 10.266], [9.347, 4.714, 9.623], [0.481, 2.025, 11.054], [4.172, 0.146, 9.341], [3.526, 8.115, 11.045], [8.472, 3.863, 11.95], [10.043, 5.794, 12.31], [4.13, 9.512, 10.473], [1.731, 8.198, 15.526], [7.96, 9.428, 8.579], [1.882, 1.487, 11.688], [7.595, 7.484, 10.534], [6.523, 4.466, 6.088], [3.907, 4.44, 5.951], [3.986, 0.092, 6.196], [7.96, 9.059, 10.151], [1.427, 7.761, 6.122], [8.323, 10.082, 7.153], [6.064, 4.632, 12.411], [2.758, 8.39, 12.413], [5.176, 6.732, 6.188], [1.083, 5.178, 8.774], [6.45, 5.825, 8.306], [5.37, 0.556, 8.335], [8.501, 1.188, 17.488], [3.76, 5.789, 12.856], [7.462, 4.275, 20.808], [9.288, 0.174, 19.033], [7.675, 8.794, 14.785], [9.462, 5.397, 19.042], [7.463, 8.056, 22.187], [0.468, 6.809, 20.605], [3.963, 4.281, 20.817], [5.714, 5.392, 21.091], [3.961, 8.059, 22.192], [1.848, 0.481, 18.818], [5.713, 0.148, 21.099], [0.463, 4.28, 20.817], [9.213, 1.51, 22.579], [8.932, 1.741, 15.383], [2.212, 1.515, 22.587], [3.963, 2.811, 22.211], [5.713, 1.512, 22.577], [1.022, 2.934, 18.896], [7.561, 8.157, 18.172], [1.932, 8.078, 18.91], [2.213, 9.207, 22.624], [2.213, 3.96, 22.63], [0.695, 8.206, 16.775], [6.596, 0.953, 17.771], [9.209, 3.955, 22.629], [0.466, 9.534, 20.807], [3.955, 1.562, 20.624], [1.52, 4.974, 14.62], [2.211, 6.765, 22.57], [0.17, 0.414, 16.788], [7.461, 1.557, 20.622], [6.152, 10.16, 14.78], [10.304, 5.632, 16.596], [6.316, 2.512, 14.723], [4.741, 6.588, 17.877], [0.578, 6.553, 18.355], [3.848, 3.704, 15.24], [3.951, 6.81, 20.606], [3.655, 5.632, 14.798], [0.465, 8.057, 22.192], [5.715, 9.203, 22.619], [2.213, 0.153, 21.104], [7.463, 9.53, 20.8], [4.28, 1.276, 16.08], [8.426, 4.371, 14.814], [3.961, 9.534, 20.807], [2.449, 0.678, 16.718], [0.463, 2.81, 22.211], [5.562, 10.178, 16.721], [9.214, 6.76, 22.559], [8.679, 4.79, 17.358], [9.213, 5.391, 21.091], [2.212, 5.397, 21.096], [3.991, 8.08, 18.753], [2.226, 9.698, 15.179], [5.716, 3.957, 22.63], [7.325, 6.235, 17.546], [2.025, 2.632, 17.255], [5.711, 6.763, 22.557], [0.465, 1.562, 20.624], [7.463, 2.808, 22.207], [1.759, 4.943, 18.909], [8.21, 9.617, 16.759], [9.212, 9.2, 22.617], [3.713, 9.642, 17.414], [10.251, 5.864, 14.335], [9.214, 0.147, 21.1], [5.852, 9.046, 18.833], [7.461, 6.804, 20.603], [0.368, 9.562, 18.368], [9.542, 8.012, 18.697], [7.016, 5.824, 13.994], [8.674, 9.928, 13.475], [10.452, 1.214, 15.455], [9.764, 2.895, 18.1], [2.925, 7.186, 15.832], [4.853, 2.587, 15.427], [1.958, 3.314, 15.4], [8.603, 6.996, 14.777], [1.349, 8.384, 12.901], [5.573, 5.878, 15.32], [5.822, 6.604, 16.702], [6.299, 8.164, 16.412], [5.911, 0.943, 13.341], [1.321, 1.579, 14.861], [2.155, 0.308, 13.49]]}, "structure_after_r2SCAN": {"cell_angstrom": [10.5, 10.5, 28.0], "elements": "O O Si Si Si Si O Si O O O Si O O O O O O O O Si Si Si Si O O O O O O O Si O O O O O O Si O Si O O O Si Si Si Si O O Si Si Si O O O Si O O O O O O Si Si Si O O O O O O Hf O O O Hf O Hf O O Hf Hf O Hf O O O O Hf O Hf Hf O O O O O O O O O O O O O O O O Hf O O Hf Hf O Hf O O O O Hf Hf Hf O Hf Hf Hf Hf O O O O O O Hf O O O O Hf Hf O O Hf O Mg O Be O O Be Mg O Be O Be O Mg O Mg", "tags": "0100001111100111010100100100001000100110110110111110111110110001001100001121112222212221222111221122212121111112122221121212122112112221121121211111111111111111", "positions_angstrom": [[1.488, 1.186, 7.17], [3.915, 1.53, 10.112], [5.208, 3.607, 6.514], [2.001, 6.512, 8.734], [0.108, 1.765, 7.864], [2.524, 10.424, 6.944], [0.473, 3.445, 11.309], [9.744, 10.003, 12.209], [3.621, 3.307, 11.986], [4.046, 0.808, 12.814], [6.524, 1.8, 11.675], [10.142, 4.735, 8.164], [2.964, 9.984, 8.462], [0.696, 9.465, 12.597], [6.779, 9.443, 11.217], [9.392, 9.341, 10.765], [0.076, 7.246, 5.37], [1.007, 7.306, 14.042], [6.92, 10.474, 6.382], [6.791, 7.403, 13.063], [5.449, 0.636, 6.716], [6.545, 5.991, 6.655], [4.471, 4.665, 11.852], [3.738, 6.014, 6.378], [5.057, 3.62, 8.13], [6.778, 3.837, 9.964], [7.717, 6.801, 5.899], [5.443, 2.107, 6.037], [2.614, 6.814, 5.546], [1.752, 9.341, 6.012], [2.48, 7.249, 10.107], [5.653, 4.68, 9.193], [9.348, 0.839, 7.355], [1.266, 7.563, 7.738], [7.506, 2.831, 16.689], [9.539, 5.99, 7.343], [3.376, 6.123, 7.964], [5.009, 7.318, 11.16], [9.689, 4.439, 11.187], [9.103, 8.836, 6.485], [7.771, 2.623, 15.074], [0.276, 1.615, 9.463], [10.342, 3.314, 7.384], [9.855, 1.1, 11.918], [6.952, 3.276, 11.458], [9.23, 7.217, 6.299], [3.487, 1.756, 11.646], [6.475, 7.822, 11.554], [4.509, 5.036, 10.273], [9.344, 4.619, 9.597], [0.484, 1.866, 11.052], [4.172, 0.146, 9.341], [3.587, 8.088, 11.002], [8.458, 3.649, 11.886], [9.991, 5.644, 12.221], [4.207, 9.482, 10.438], [1.752, 7.894, 15.413], [7.96, 9.428, 8.579], [1.893, 1.314, 11.651], [7.594, 7.388, 10.408], [6.523, 4.466, 6.088], [3.907, 4.44, 5.951], [3.986, 0.092, 6.196], [7.974, 8.972, 10.12], [1.427, 7.761, 6.122], [8.323, 10.082, 7.153], [6.04, 4.406, 12.364], [2.879, 8.398, 12.402], [5.176, 6.732, 6.188], [1.083, 5.178, 8.774], [6.45, 5.825, 8.306], [5.37, 0.556, 8.335], [8.456, 0.892, 17.294], [3.813, 5.701, 12.865], [7.43, 4.022, 20.56], [9.275, -0.084, 18.817], [7.72, 8.512, 14.691], [9.438, 5.106, 18.81], [7.43, 7.803, 21.939], [0.435, 6.556, 20.357], [3.93, 4.028, 20.569], [5.681, 5.139, 20.843], [3.928, 7.806, 21.944], [1.85, 0.171, 18.616], [5.68, -0.105, 20.851], [0.43, 4.027, 20.569], [9.18, 1.257, 22.331], [8.949, 1.448, 15.198], [2.179, 1.262, 22.339], [3.93, 2.558, 21.963], [5.68, 1.259, 22.329], [1.001, 2.684, 18.662], [7.507, 7.807, 18.075], [1.895, 7.78, 18.666], [2.18, 8.954, 22.376], [2.18, 3.707, 22.382], [0.605, 7.91, 16.555], [6.557, 0.647, 17.626], [9.176, 3.702, 22.381], [0.433, 9.281, 20.559], [3.922, 1.309, 20.376], [1.551, 4.681, 14.485], [2.178, 6.512, 22.322], [0.171, 0.103, 16.59], [7.428, 1.304, 20.374], [6.167, 9.838, 14.577], [10.308, 5.306, 16.396], [6.352, 2.163, 14.475], [4.808, 6.224, 17.762], [0.532, 6.269, 18.12], [3.89, 3.377, 15.022], [3.918, 6.557, 20.358], [3.677, 5.33, 14.778], [0.432, 7.804, 21.944], [5.682, 8.95, 22.371], [2.18, -0.1, 20.856], [7.43, 9.277, 20.552], [4.293, 0.958, 15.867], [8.428, 4.078, 14.693], [3.928, 9.282, 20.559], [2.466, 0.387, 16.551], [0.43, 2.557, 21.963], [5.57, 9.879, 16.526], [9.181, 6.507, 22.311], [8.664, 4.453, 17.126], [9.18, 5.138, 20.843], [2.18, 5.144, 20.848], [3.953, 7.747, 18.497], [2.274, 9.37, 15.052], [5.683, 3.704, 22.382], [7.338, 5.908, 17.373], [2.018, 2.353, 17.045], [5.678, 6.51, 22.309], [0.432, 1.309, 20.376], [7.43, 2.555, 21.959], [1.748, 4.684, 18.678], [8.168, 9.347, 16.612], [9.179, 8.948, 22.369], [3.726, 9.349, 17.224], [10.304, 5.619, 14.228], [9.182, -0.106, 20.852], [5.795, 8.728, 18.681], [7.428, 6.551, 20.355], [0.338, 9.275, 18.158], [9.497, 7.742, 18.504], [7.053, 5.548, 13.9], [8.734, 9.669, 13.407], [10.469, 0.894, 15.266], [9.749, 2.62, 17.861], [2.886, 6.854, 15.871], [4.874, 2.226, 15.144], [1.994, 2.972, 15.15], [8.646, 6.721, 14.692], [1.431, 8.159, 12.792], [5.602, 5.553, 15.21], [5.875, 6.263, 16.58], [6.308, 7.843, 16.27], [6.026, 0.578, 13.042], [1.35, 1.233, 14.675], [2.294, -0.043, 13.338]]}, "run_times": ["melt and quench of 2 cells with the learned potential PET-MAD, 64 runs (160 atoms): 2,148 to 7,943 s each on 4 vCPUs (AMD EPYC, Intel Xeon).", "r²SCAN relaxation, 126 runs (160 atoms): 101 to 791 s each on 16 vCPUs (AMD EPYC, Intel Xeon).", "HSE06 single point, 4 runs (160 atoms): 426 to 880 s each on 16 vCPUs (AMD EPYC, Intel Xeon)."]}